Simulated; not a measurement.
{"formula": "C16H32N8O4PtS4", "space_group": "P-1", "property": "spin–orbit splittings at the band edges", "method": {"name": "r²SCAN with spin–orbit coupling", "program": "dft", "known_error": "In our tests on 11 semiconductors with no atom heavier than tellurium, r²SCAN's split-off energies were typically 5% under the measured ones (in Carrier and Wei, arXiv:cond-mat/0403409), while its gaps are usually too narrow, and its spin splittings have had only one test against measurement (Sakano et al., arXiv:1205.3005)."}, "notes": ["The bands, and so the gap, were made self-consistent with spin–orbit coupling, with no atom moved.", "The crystal has an inversion, which with time reversal keeps every level twofold, so no band's spins are split.", "Coordinates of k are in the reciprocal axes of the conventional cell.", "The remaining notes are on the crystal's structure and ground state.", "In a crystal of molecules, the gap in r²SCAN+rVV10 was typically 35 to 45% narrower than by G₀W₀ in our tests."], "structure": {"cell": {"a": 8.515, "b": 9.171, "c": 9.339, "alpha": 85.15, "beta": 67.47, "gamma": 65.72}, "sites": [["N", "2i", 0.0843, 0.8871, 0.6377], ["N", "2i", 0.1481, 0.6072, 0.8702], ["N", "2i", 0.2613, 0.0183, 0.4859], ["N", "2i", 0.4635, 0.4921, 0.8129], ["H", "2i", 0.0224, 0.1124, 0.2623], ["H", "2i", 0.0101, 0.4874, 0.8281], ["H", "2i", 0.0259, 0.7068, 0.8979], ["H", "2i", 0.0855, 0.6828, 0.5617], ["H", "2i", 0.1629, 0.7957, 0.4085], ["H", "2i", 0.1913, 0.3632, 0.8909], ["H", "2i", 0.2232, 0.2588, 0.4532], ["H", "2i", 0.2478, 0.421, 0.6985], ["H", "2i", 0.2669, 0.6253, 0.1967], ["H", "2i", 0.3117, 0.6801, 0.5048], ["H", "2i", 0.3024, 0.9458, 0.3881], ["H", "2i", 0.2995, 0.4619, 0.3156], ["H", "2i", 0.3748, 0.1534, 0.5507], ["H", "2i", 0.3825, 0.4239, 0.112], ["H", "2i", 0.4484, 0.1104, 0.3472], ["H", "2i", 0.465, 0.3797, 0.8091], ["Pt", "1a", 0, 0, 0], ["C", "2i", 0.144, 0.0029, 0.6231], ["C", "2i", 0.1503, 0.4612, 0.8194], ["C", "2i", 0.1662, 0.7549, 0.521], ["C", "2i", 0.3017, 0.6221, 0.8576], ["C", "2i", 0.3304, 0.1424, 0.4585], ["C", "2i", 0.3655, 0.0864, 0.058], ["C", "2i", 0.3619, 0.504, 0.2038], ["C", "2i", 0.4794, 0.9262, 0.0898], ["O", "2i", 0.2031, 0.1888, 0.1293], ["O", "2i", 0.4515, 0.8395, 0.2], ["S", "2i", 0.0683, 0.1366, 0.7797], ["S", "2i", 0.3019, 0.8028, 0.8943]], "relaxed_in": "r²SCAN+rVV10", "starting_structure": "a measured one from the Crystallography Open Database"}, "values": {"r²SCAN_gap_without_the_coupling_eV": 2.45, "r²SCAN_gap_with_the_coupling_eV": 2.48, "valence_top_at": "zone-boundary point k = (0.5, 0, 0.5)", "conduction_bottom_at": "zone-boundary point k = (0.5, 0.5, 0)", "valence_spin_splitting_meV": 0, "valence_spin_splitting_coefficient_α_eV_Å": 0, "conduction_spin_splitting_meV": 0, "conduction_spin_splitting_coefficient_α_eV_Å": 0}, "ground_state": {"method": "r²SCAN+rVV10", "program": "dft", "energy_above_hull_meV_per_atom": 168, "magnetic_order": "none"}, "notes_on_the_results": {"notes": ["Without the coupling, neither edge is a threefold level that lies clear of the other bands, so no split-off energy is given."]}, "run_times": {"this_property": ["r²SCAN single point, 2 runs (65 atoms): 6 s (3×3×3 k-mesh) and 19 s (80 k-points) on 16 vCPUs (AMD EPYC).", "r²SCAN single point with band energies, 2 runs (65 atoms, 3×3×3 k-mesh): 23 s (bands at 54 k-points) and 75 s (bands at 108 k-points) on 16 vCPUs (Intel Xeon).", "r²SCAN+SOC single point with band energies (65 atoms, 3×3×3 k-mesh, with a search for the band edges over many further k-points): 41 s on 16 vCPUs (Intel Xeon).", "Together these used 44 vCPU-minutes."]}}